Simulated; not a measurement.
{"material": "amorphous Sn₄₂Zn₂₇Al₂₅Ga₆ oxide", "nominal_atomic_percent": {"Al": 9.71, "Ga": 2.33, "O": 61.17, "Sn": 16.31, "Zn": 10.49}, "how_its_cells_were_made": "The learned potential PET-MAD-S 1.6 cooled 6 melts of about 99 atoms (starting temperature 3200 to 3500 K) at 71 to 77 K/ps, with its pressure corrected to DFT's, to 45% of their starting temperature, and then to 300 K in a few ps. VASP, in r²SCAN+rVV10 without spin, then relaxed each glass's atoms and volume at 0 K. Springs kept the hot anions from pairing. So fast a quench leaves more disorder than a real glass has, and the composition may really crystallise or unmix.", "cells": 6, "density": {"method": "The volume that VASP's r²SCAN+rVV10 gave after the learned potential's quench.", "known_error": "It was 4% from the measured density (root mean square) in 45 oxide glasses and dense films.", "g_per_cm3": 5.55}, "thermal_conductivity": {"method": "Calculated by the harmonic theory of Allen and Feldman, in r²SCAN+rVV10 without spin, by our plane-wave PAW DFT code. That relaxed each cell's atoms again at its volume, to 0.003 eV/Å, and found its force constants by perturbation theory, at 500 eV and Γ. They were interpolated to 4×4×4 wavevectors, with the long-ranged forces of the Born charges. A mode's diffusivity sums its couplings to the others by the heat flux, and we gave that sum's delta function a Gaussian's standard deviation of 1.1 to 1.2 meV, which is four spacings of the lower half of the modes. The modes have Bose–Einstein statistics, and the structure is frozen at every temperature. Anharmonicity, the long free paths of sound waves, any electrons' heat and a film's interfaces are left out.", "known_error": "It usually reads low, and it failed its check on films. For about 55 bulk oxide glasses at room temperature, it gave a median 0.8 of the measured value, and 0.65 to 1.1 for eight in ten. About a quarter of those were measured as diffusivities, which we multiplied by our own heat capacities. For 19 oxide and nitride films the median was 0.8 too, but that range was 0.5 to 1.6, and it predicted the changes between one laboratory's films no better than assuming none. In–Zn and In–Ga–Zn oxides read 0.45 to 0.75, and no oxide of Hf or Zr could be checked. Other temperatures are nearly unchecked, and the cold values can be much lower still, as Si₃N₄'s was at 100 K.", "numerical_tests": "In tests on three to fourteen oxide cells each, other k-points, a higher cutoff or HSE06 moved the value at 300 K by under 2%. Twice the atoms moved Al₂O₃'s by 2%, and SiO₂'s by −1 ± 8%. VASP's force constants, with our own sum, agreed within 3% in two cells.", "at_300_k_w_per_m_k": 0.809, "its_standard_error_over_the_cells": 0.01, "by_cell_at_300_k_w_per_m_k": {"1": 0.803, "2": 0.792, "3": 0.842, "4": 0.839, "5": 0.794, "6": 0.785}, "thermal_diffusivity_at_300_k_mm2_per_s": 0.32, "by_temperature_w_per_m_k": {"100 K": 0.419, "150 K": 0.569, "200 K": 0.677, "250 K": 0.754, "300 K": 0.809, "400 K": 0.879, "500 K": 0.918, "600 K": 0.941}}, "minimum_thermal_conductivity": {"method": "Cahill and Pohl's formula, for comparison, with the speeds of sound from Voigt's averages of VASP's r²SCAN+rVV10 elastic constants. For those a learned potential proposed how the ions follow a strain.", "known_error": "For about 75 oxides and nitrides, the value at 300 K was a median 1.0 times the measured one, and 0.7 to 1.6 for eight in ten. Such cells' Young's moduli average about a fifth under the measured ones, so the speeds are probably a tenth low.", "longitudinal_and_transverse_speeds_km_per_s": [5.44, 2.9], "at_300_k_w_per_m_k": 1.0, "at_high_temperature_w_per_m_k": 1.2}, "thermodynamics": {"method": "Our harmonic sums over the same r²SCAN+rVV10 modes of our DFT code, at constant volume.", "known_error": "They weren't checked against measurements. They leave out anharmonicity, expansion, the glass transition and the configurational entropy.", "heat_capacity_j_per_g_k": {"100 K": 0.183, "150 K": 0.277, "200 K": 0.353, "250 K": 0.412, "300 K": 0.456, "400 K": 0.513, "500 K": 0.547, "600 K": 0.567}, "vibrational_entropy_at_300_k_j_per_k_and_mole_of_atoms": 18.8, "zero_point_energy_mev_per_atom": 72.0}, "vibrations": {"method": "Our sums over the same harmonic r²SCAN+rVV10 modes and Allen–Feldman diffusivities of our DFT code, with the cells pooled. A participation ratio is 1 where all atoms share a mode's energy equally.", "known_error": "They weren't checked against measurements. In four cells of various glasses, VASP's wavenumbers agreed within about 5 cm⁻¹ (root mean square). So small a cell describes the lowest band poorly, and overstates a localised mode's participation ratio.", "columns": ["per cent of the modes", "their mean diffusivity in mm²/s", "per cent of the conductivity at 300 K", "their mean participation ratio at Γ", "per cent of the infrared intensity at Γ, by the Born charges of every cell"], "by_wavenumber_per_cm": {"0 to 50": [1.3, 0.977, 5.4, 0.16, 0.2], "50 to 100": [6.6, 0.503, 13.9, 0.23, 0.9], "100 to 150": [9.5, 0.417, 16.4, 0.29, 1.6], "150 to 200": [9.0, 0.382, 13.8, 0.36, 3.1], "200 to 250": [8.4, 0.343, 11.2, 0.39, 4.8], "250 to 300": [7.5, 0.302, 8.4, 0.39, 5.6], "300 to 350": [6.6, 0.247, 5.7, 0.37, 6.0], "350 to 400": [6.0, 0.215, 4.2, 0.33, 8.0], "400 to 450": [6.0, 0.205, 3.7, 0.29, 8.5], "450 to 500": [6.0, 0.224, 3.8, 0.29, 10.3], "500 to 550": [6.1, 0.237, 3.7, 0.28, 11.7], "550 to 600": [5.8, 0.228, 3.1, 0.26, 10.7], "600 to 650": [5.3, 0.214, 2.4, 0.24, 8.8], "650 to 700": [4.8, 0.2, 1.8, 0.2, 6.2], "700 to 750": [4.4, 0.182, 1.4, 0.17, 5.5], "750 to 800": [3.5, 0.144, 0.8, 0.11, 3.7], "800 to 850": [1.8, 0.108, 0.3, 0.08, 1.9], "850 to 900": [1.1, 0.074, 0.1, 0.04, 1.8], "900 to 950": [0.2, 0.06, 0.0, 0.02, 0.3], "950 to 1000": [0.1, 0.047, 0.0, 0.02, 0.3]}}, "dielectric_response": {"method": "Perturbation theory in r²SCAN+rVV10 by our DFT code, on a shifted 2×2×2 mesh, with the ions' part from the harmonic modes at Γ. One soft mode can dominate that part in a cell, so these are medians over every cell.", "known_error": "These weren't themselves checked against measurements. In 356 oxide cells both constants were a median 2% above those of a method in VASP, whose static constant erred by about 25% against measured oxides. That one was 1.6 to 1.8 times too high for five of nine films with much La or Zr, and only 0.4 to 0.6 of the four highest measured constants, those of Nb₂O₅, SrTa₂O₆, LaLuO₃ and a bismuth borate.", "electronic_dielectric_constant": 3.78, "static_dielectric_constant": 12.9, "mean_born_charges_e": {"Al": 2.89, "Ga": 2.97, "O": -2.0, "Sn": 3.97, "Zn": 2.17}}, "run_times": ["r²SCAN+rVV10 relaxation, perturbation theory with a field and Allen–Feldman sums in our DFT code, 6 runs (98 to 103 atoms): 508 to 695 s each on 16 vCPUs (AMD EPYC)."]}